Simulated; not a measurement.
{"material": "PdSn₄ on InGaP₂(110)", "family": "metallic compounds on III–V and II–VI semiconductors", "design": {"semiconductor": "InGaP2", "face": "(110)", "contact": "PdSn4"}, "name": "PdSn₄ on InGaP₂(110)", "semiconductor": "InGaP2", "semiconductor_face": "(110)", "contact": "PdSn4", "contact_structure": "relaxed from COD 1536196", "contact_space_group": "Ccce", "spin": "none, so any magnetic order is left out", "terminating_element": null, "segregated_element": null, "method": "Periodic cells of alternating semiconductor and contact, each with two interfaces and its own orientation of the contact, which takes the strain. The learned potential PET-MAD chose each cell's endings and arrangement. Our DFT code then relaxed all but the semiconductor's middle in r²SCAN (PAW, 480 eV). A barrier joins r²SCAN's Fermi level to the bulk's HSE06 band edges through the electrostatic potential in that middle, with spin–orbit coupling in the valence edge. It and the interface energy are means of the cell's two interfaces. The interface energy is against the bulk semiconductor and the strained contact, whose strain energy is the learned potential's, at the chemical potentials given, which are in the middle of any range that is left free, and against the pure element for any added atoms. That with no reservoir has each cell at the potentials that favour it least, of those that the two crystals allow with the difference between the two mixed elements held as given. A relaxation has settled once its forces are under 0.12 eV/Å and the next step promises under 0.03 eV, or once they are under 0.35 eV/Å and two steps have gained under 0.03 eV.", "check_against_measurements": {"summary": "This method failed its comparison with measurements on such contacts. Against 47 published barriers of cleanly laid contacts on III–V crystals, nearly all pure metals and two on an antimony-covered face, it was 0.30 eV off (root mean square), and 0.19 eV too low on average. The difference between two contacts on one crystal was 0.22 eV off, which is worse than the 0.17 eV of predicting none, though the difference between two semiconductors under one metal did beat that. These compounds, the ordered alloys and interface energies are unchecked. So these values are this method's, and aren't known to be a real contact's.", "properties": {}}, "notes": ["with one cell, the barrier is that of the arrangement found, and another search could give a different one", "every interface is clean and at 0 K; the search lets the outer 3 to 4 Å of each crystal mix, which for a reactive metal can take up most or all of the contact, as that may be only 11 Å thick", "the search is short and can miss the lowest arrangement, and the barriers have no image lowering or band bending", "the k-mesh is shifted to leave out the zone's centre, so states at a band's very edge aren't sampled; a negative barrier means that the Fermi level lies in the band, and its size is rough", "VASP supplied the band edges' small steps from the k-mesh to the true extrema, and the spin–orbit shift", "the two mixed elements' chemical potentials differ as the energies of formation of InP and GaP do, or as nearly as the contact allows", "InGaP₂ is an ordered crystal, which stands for the alloy with equal parts"], "electron_barrier_eV": 0.97, "hole_barrier_eV": 0.76, "hse06_band_gap_eV": 1.73, "interface_energy_J_per_m2": 0.54, "interface_energy_with_no_reservoir_J_per_m2": 0.57, "values_are": "means over the cells", "cells_without_a_result": 0, "barrier_standard_error_eV": 0.14, "barrier_standard_error_is": "from the 0.14 eV by which such a contact's cells usually scatter", "chemical_potentials_against_the_elements_eV": {"In": -0.35, "Ga": -0.64, "P": -0.35, "Pd": -0.63, "Sn": -0.16}, "cells": [{"contact_face": "(001)", "contact_strains_percent": [5.6, -3.8], "area_angstrom2": 114.3, "formula": "Ga30In35P65Pd14Sn53", "electron_barrier_eV": 0.97, "hole_barrier_eV": 0.76, "interface_energy_J_per_m2": 0.54, "k_mesh": [4, 2, 1], "largest_force_eV_per_angstrom": 0.048, "relaxation_settled": true, "thickest_mixed_layer_angstrom": 0.0, "contact_atoms": 67, "contact_atoms_over_3.6_angstrom_from_the_semiconductors": 46, "structure_from_the_learned_potential": {"lattice_angstrom": [[4.002, 5.714, 0.0], [-12.006, 11.427, 0.0], [1.305, 0.458, 40.714]], "species": ["Sn", "Sn", "Sn", "Sn", "Sn", "Sn", "Sn", "Sn", "Sn", "Sn", "Sn", "Sn", "Pd", "Pd", "Pd", "Sn", "Sn", "Sn", "Pd", "Sn", "Sn", "Sn", "In", "In", "In", "In", "P", "P", "In", "P", "P", "P", "P", "P", "P", "P", "P", "Ga", "Ga", "Ga", "Ga", "Ga", "In", "In", "In", "In", "In", "P", "P", "P", "P", "P", "Ga", "P", "Ga", "P", "Ga", "P", "Ga", "P", "Ga", "P", "P", "In", "P", "In", "P", "In", "P", "In", "P", "In", "Ga", "P", "Ga", "P", "Ga", "P", "Ga", "P", "Ga", "P", "P", "In", "P", "In", "P", "In", "P", "In", "P", "In", "Ga", "P", "Ga", "P", "Ga", "P", "Ga", "P", "Ga", "P", "P", "In", "P", "In", "P", "In", "P", "In", "P", "In", "Ga", "P", "Ga", "P", "Ga", "P", "Ga", "P", "Ga", "P", "P", "P", "P", "P", "P", "In", "In", "In", "In", "In", "Ga", "Ga", "Ga", "Ga", "Ga", "P", "P", "P", "P", "P", "P", "P", "P", "P", "In", "P", "In", "In", "In", "In", "Sn", "Sn", "Sn", "Sn", "Sn", "Sn", "Sn", "Pd", "Sn", "Sn", "Sn", "Sn", "Pd", "Pd", "Pd", "Sn", "Sn", "Sn", "Sn", "Sn", "Sn", "Sn", "Sn", "Sn", "Sn", "Sn", "Sn", "Pd", "Pd", "Pd", "Sn", "Sn", "Sn", "Sn", "Sn", "Sn", "Sn", "Sn", "Sn", "Sn", "Sn", "Sn", "Pd", "Pd", "Pd"], "cartesian_positions_angstrom": [[-6.024, 6.463, -17.218], [-5.929, 12.649, -17.166], [-8.857, 12.236, -17.19], [-3.129, 7.151, -17.157], [-0.461, 1.601, -16.929], [0.511, 6.647, -16.938], [-4.564, 9.733, -16.108], [-0.831, 9.434, -15.912], [-7.025, 15.633, -15.907], [1.829, 3.783, -15.833], [-7.627, 9.408, -15.897], [-1.725, 4.346, -15.826], [-10.476, 12.488, -15.029], [-1.584, 7.029, -14.905], [-5.935, 7.604, -14.789], [-6.005, 13.172, -14.313], [-3.674, 11.519, -14.011], [-3.934, 6.068, -13.965], [-0.143, 3.009, -14.005], [-8.284, 11.529, -13.9], [3.298, 6.036, -13.733], [0.357, 5.818, -13.619], [-1.919, 8.352, -12.437], [-5.911, 8.527, -12.3], [-9.956, 13.893, -12.303], [-2.048, 2.826, -12.056], [-4.033, 4.383, -11.991], [-3.863, 10.048, -11.936], [-6.002, 14.461, -11.859], [-7.903, 10.116, -11.82], [-8.168, 15.754, -11.86], [0.118, 4.178, -11.704], [-1.988, 7.027, -10.152], [-5.956, 7.073, -10.133], [-10.03, 12.638, -10.056], [-5.962, 12.725, -10.002], [1.965, 7.02, -9.997], [-3.992, 5.709, -10.005], [-3.916, 11.428, -9.994], [-8.077, 17.09, -9.91], [-7.973, 11.436, -9.884], [-0.026, 5.718, -9.876], [-1.998, 8.537, -8.077], [-5.965, 8.545, -8.053], [-10.023, 14.236, -8.064], [-5.98, 14.282, -7.998], [-2.028, 2.87, -7.998], [-4.019, 4.417, -8.005], [-3.978, 10.123, -8.003], [-7.971, 10.095, -7.949], [-8.02, 15.786, -7.954], [-0.003, 4.378, -7.944], [-8.004, 11.427, -6.003], [-6.003, 12.735, -6.003], [-4.002, 5.714, -6.003], [-2.001, 7.021, -6.003], [-4.002, 11.427, -6.003], [-6.003, 7.021, -6.003], [4.002, 5.714, -6.003], [-10.005, 12.735, -6.003], [0.0, 5.714, -6.003], [2.001, 7.021, -6.003], [-8.004, 10.119, -4.002], [-6.003, 14.284, -4.002], [-4.002, 4.406, -4.002], [-2.001, 8.57, -4.002], [-4.002, 10.119, -4.002], [-6.003, 8.57, -4.002], [-8.004, 15.833, -4.002], [2.001, 2.857, -4.002], [0.0, 4.406, -4.002], [-2.001, 2.857, -4.002], [-8.004, 11.427, -2.001], [-6.003, 12.735, -2.001], [-4.002, 5.714, -2.001], [-2.001, 7.021, -2.001], [-4.002, 11.427, -2.001], [-6.003, 7.021, -2.001], [4.002, 5.714, -2.001], [-10.005, 12.735, -2.001], [0.0, 5.714, -2.001], [2.001, 7.021, -2.001], [-8.004, 10.119, 0.0], [-6.003, 14.284, 0.0], [-4.002, 4.406, 0.0], [-2.001, 8.57, 0.0], [-4.002, 10.119, 0.0], [-6.003, 8.57, 0.0], [-8.004, 15.833, 0.0], [2.001, 2.857, 0.0], [0.0, 4.406, 0.0], [-2.001, 2.857, 0.0], [-8.004, 11.427, 2.001], [-6.003, 12.735, 2.001], [-4.002, 5.714, 2.001], [-2.001, 7.021, 2.001], [-4.002, 11.427, 2.001], [-6.003, 7.021, 2.001], [4.002, 5.714, 2.001], [-10.005, 12.735, 2.001], [0.0, 5.714, 2.001], [2.001, 7.021, 2.001], [-8.004, 10.119, 4.002], [-6.003, 14.284, 4.002], [-4.002, 4.406, 4.002], [-2.001, 8.57, 4.002], [-4.002, 10.119, 4.002], [-6.003, 8.57, 4.002], [-8.004, 15.833, 4.002], [2.001, 2.857, 4.002], [0.0, 4.406, 4.002], [-2.001, 2.857, 4.002], [-8.004, 11.427, 6.003], [-6.003, 12.735, 6.003], [-4.002, 5.714, 6.003], [-2.001, 7.021, 6.003], [-4.002, 11.427, 6.003], [-6.003, 7.021, 6.003], [4.002, 5.714, 6.003], [-10.005, 12.735, 6.003], [0.0, 5.714, 6.003], [2.001, 7.021, 6.003], [-4.008, 4.39, 7.956], [-7.99, 10.122, 7.972], [-0.011, 4.362, 7.967], [-8.009, 15.798, 7.978], [-4.014, 10.146, 8.021], [-2.02, 8.584, 7.996], [-2.017, 2.83, 8.022], [-5.999, 8.566, 8.033], [-5.988, 14.279, 8.03], [-10.012, 14.244, 8.052], [-4.006, 5.696, 9.919], [-7.972, 11.452, 9.931], [-0.046, 5.663, 9.945], [-8.023, 17.062, 9.981], [-3.991, 11.459, 10.026], [1.964, 6.927, 9.982], [-2.013, 6.988, 9.964], [-5.986, 7.023, 10.065], [-10.014, 12.673, 10.061], [-5.991, 12.788, 10.104], [-7.922, 10.132, 11.86], [-3.962, 4.382, 11.854], [-0.038, 4.252, 11.858], [-3.964, 10.097, 11.975], [-1.967, 8.553, 11.941], [-8.143, 15.856, 12.028], [-2.042, 2.685, 12.044], [-10.056, 14.105, 12.17], [-6.028, 14.417, 12.129], [-5.949, 8.468, 12.185], [-7.527, 11.633, 13.958], [-4.326, 5.976, 13.897], [3.028, 6.178, 13.954], [-0.313, 4.603, 14.415], [-3.447, 10.84, 14.466], [-1.536, 7.288, 14.47], [-4.449, 13.561, 14.512], [1.172, 2.074, 14.686], [-8.337, 14.462, 15.188], [-2.956, 3.2, 15.043], [-10.284, 10.969, 15.281], [-5.627, 8.976, 15.196], [-1.264, 10.152, 16.005], [1.661, 4.573, 16.178], [-7.904, 10.06, 16.25], [-4.859, 6.913, 17.213], [-7.502, 12.586, 17.383], [1.921, 7.046, 17.219], [0.844, 2.041, 17.356], [-1.938, 7.669, 17.322], [-4.64, 13.334, 17.489], [-0.414, 4.878, 18.153], [-3.146, 10.479, 18.097], [-9.886, 10.497, 18.306], [-3.381, 4.148, 18.106], [-6.059, 9.803, 18.305], [-8.766, 15.558, 18.377], [0.069, 7.386, 19.286], [-6.627, 7.26, 19.352], [-9.338, 12.987, 19.421], [-2.196, 8.47, 20.462], [-8.947, 8.41, 20.548], [0.439, 2.794, 20.542], [2.296, 6.237, 20.511], [-4.315, 6.157, 20.423], [-7.067, 11.836, 20.519], [-3.027, 3.342, 21.461], [-5.742, 8.954, 21.451], [-8.45, 14.766, 21.484], [-0.845, 5.599, 21.348], [-3.56, 11.186, 21.353], [-10.259, 11.311, 21.588], [-1.303, 10.155, 22.573], [-7.984, 10.053, 22.606], [1.372, 4.58, 22.634]]}, "structure_relaxed_in_r2scan": {"lattice_angstrom": [[4.002, 5.714, 0.0], [-12.006, 11.427, 0.0], [1.329, 0.448, 40.769]], "species": ["Sn", "Sn", "Sn", "Sn", "Sn", "Sn", "Sn", "Sn", "Sn", "Sn", "Sn", "Sn", "Pd", "Pd", "Pd", "Sn", "Sn", "Sn", "Pd", "Sn", "Sn", "Sn", "In", "In", "In", "In", "P", "P", "In", "P", "P", "P", "P", "P", "P", "P", "P", "Ga", "Ga", "Ga", "Ga", "Ga", "In", "In", "In", "In", "In", "P", "P", "P", "P", "P", "Ga", "P", "Ga", "P", "Ga", "P", "Ga", "P", "Ga", "P", "P", "In", "P", "In", "P", "In", "P", "In", "P", "In", "Ga", "P", "Ga", "P", "Ga", "P", "Ga", "P", "Ga", "P", "P", "In", "P", "In", "P", "In", "P", "In", "P", "In", "Ga", "P", "Ga", "P", "Ga", "P", "Ga", "P", "Ga", "P", "P", "In", "P", "In", "P", "In", "P", "In", "P", "In", "Ga", "P", "Ga", "P", "Ga", "P", "Ga", "P", "Ga", "P", "P", "P", "P", "P", "P", "In", "In", "In", "In", "In", "Ga", "Ga", "Ga", "Ga", "Ga", "P", "P", "P", "P", "P", "P", "P", "P", "P", "In", "P", "In", "In", "In", "In", "Sn", "Sn", "Sn", "Sn", "Sn", "Sn", "Sn", "Pd", "Sn", "Sn", "Sn", "Sn", "Pd", "Pd", "Pd", "Sn", "Sn", "Sn", "Sn", "Sn", "Sn", "Sn", "Sn", "Sn", "Sn", "Sn", "Sn", "Pd", "Pd", "Pd", "Sn", "Sn", "Sn", "Sn", "Sn", "Sn", "Sn", "Sn", "Sn", "Sn", "Sn", "Sn", "Pd", "Pd", "Pd"], "cartesian_positions_angstrom": [[-6.012, 6.453, -17.24], [-5.929, 12.589, -17.182], [-8.899, 12.265, -17.184], [-3.111, 7.169, -17.16], [-0.461, 1.584, -16.974], [0.54, 6.645, -16.938], [-4.516, 9.747, -16.109], [-0.816, 9.416, -15.947], [-7.043, 15.675, -15.924], [1.81, 3.737, -15.877], [-7.594, 9.39, -15.955], [-1.663, 4.313, -15.824], [-10.474, 12.517, -14.999], [-1.578, 7.031, -14.899], [-5.902, 7.586, -14.824], [-6.045, 13.164, -14.32], [-3.687, 11.54, -13.993], [-3.922, 6.022, -13.992], [-0.138, 3.03, -13.952], [-8.288, 11.473, -13.925], [3.307, 6.025, -13.724], [0.379, 5.814, -13.626], [-1.924, 8.339, -12.444], [-5.904, 8.514, -12.309], [-9.956, 13.869, -12.32], [-2.044, 2.862, -12.03], [-4.045, 4.389, -11.98], [-3.86, 10.045, -11.935], [-6.002, 14.464, -11.847], [-7.902, 10.098, -11.821], [-8.179, 15.738, -11.861], [0.138, 4.191, -11.681], [-1.996, 7.032, -10.136], [-5.964, 7.073, -10.121], [-10.036, 12.636, -10.058], [-5.968, 12.719, -10.008], [1.959, 7.022, -9.995], [-3.996, 5.719, -9.993], [-3.922, 11.423, -9.994], [-8.084, 17.088, -9.912], [-7.982, 11.431, -9.891], [-0.036, 5.728, -9.863], [-1.997, 8.538, -8.072], [-5.966, 8.547, -8.052], [-10.021, 14.233, -8.068], [-5.98, 14.274, -8.005], [-2.027, 2.868, -8.001], [-4.018, 4.418, -7.998], [-3.978, 10.124, -7.998], [-7.974, 10.096, -7.952], [-8.018, 15.786, -7.954], [-0.001, 4.375, -7.942], [-8.004, 11.427, -6.003], [-6.003, 12.735, -6.003], [-4.002, 5.714, -6.003], [-2.001, 7.021, -6.003], [-4.002, 11.427, -6.003], [-6.003, 7.021, -6.003], [4.002, 5.714, -6.003], [-10.005, 12.735, -6.003], [0.0, 5.714, -6.003], [2.001, 7.021, -6.003], [-8.004, 10.119, -4.002], [-6.003, 14.284, -4.002], [-4.002, 4.406, -4.002], [-2.001, 8.57, -4.002], [-4.002, 10.119, -4.002], [-6.003, 8.57, -4.002], [-8.004, 15.833, -4.002], [2.001, 2.857, -4.002], [0.0, 4.406, -4.002], [-2.001, 2.857, -4.002], [-8.004, 11.427, -2.001], [-6.003, 12.735, -2.001], [-4.002, 5.714, -2.001], [-2.001, 7.021, -2.001], [-4.002, 11.427, -2.001], [-6.003, 7.021, -2.001], [4.002, 5.714, -2.001], [-10.005, 12.735, -2.001], [0.0, 5.714, -2.001], [2.001, 7.021, -2.001], [-8.004, 10.119, 0.0], [-6.003, 14.284, 0.0], [-4.002, 4.406, 0.0], [-2.001, 8.57, 0.0], [-4.002, 10.119, 0.0], [-6.003, 8.57, 0.0], [-8.004, 15.833, 0.0], [2.001, 2.857, 0.0], [0.0, 4.406, 0.0], [-2.001, 2.857, 0.0], [-8.004, 11.427, 2.001], [-6.003, 12.735, 2.001], [-4.002, 5.714, 2.001], [-2.001, 7.021, 2.001], [-4.002, 11.427, 2.001], [-6.003, 7.021, 2.001], [4.002, 5.714, 2.001], [-10.005, 12.735, 2.001], [0.0, 5.714, 2.001], [2.001, 7.021, 2.001], [-8.004, 10.119, 4.002], [-6.003, 14.284, 4.002], [-4.002, 4.406, 4.002], [-2.001, 8.57, 4.002], [-4.002, 10.119, 4.002], [-6.003, 8.57, 4.002], [-8.004, 15.833, 4.002], [2.001, 2.857, 4.002], [0.0, 4.406, 4.002], [-2.001, 2.857, 4.002], [-8.004, 11.427, 6.003], [-6.003, 12.735, 6.003], [-4.002, 5.714, 6.003], [-2.001, 7.021, 6.003], [-4.002, 11.427, 6.003], [-6.003, 7.021, 6.003], [4.002, 5.714, 6.003], [-10.005, 12.735, 6.003], [0.0, 5.714, 6.003], [2.001, 7.021, 6.003], [-4.009, 4.394, 7.959], [-7.987, 10.129, 7.968], [-0.017, 4.364, 7.964], [-8.011, 15.798, 7.979], [-4.01, 10.148, 8.02], [-2.021, 8.582, 8.0], [-2.02, 2.826, 8.027], [-5.997, 8.568, 8.035], [-5.985, 14.283, 8.031], [-10.018, 14.248, 8.048], [-4.012, 5.709, 9.916], [-7.972, 11.48, 9.911], [-0.052, 5.657, 9.941], [-8.03, 17.065, 9.982], [-3.993, 11.462, 10.02], [1.953, 6.927, 9.987], [-2.011, 6.992, 9.97], [-5.993, 7.033, 10.076], [-10.026, 12.677, 10.044], [-5.986, 12.805, 10.106], [-7.943, 10.166, 11.827], [-3.963, 4.382, 11.839], [-0.059, 4.229, 11.825], [-3.958, 10.08, 11.958], [-1.962, 8.542, 11.956], [-8.146, 15.843, 12.018], [-2.06, 2.656, 12.068], [-10.062, 14.105, 12.159], [-6.007, 14.424, 12.132], [-5.978, 8.527, 12.156], [-7.629, 11.641, 13.971], [-4.256, 5.892, 13.942], [3.049, 6.145, 13.961], [-0.27, 4.619, 14.368], [-3.468, 10.818, 14.459], [-1.513, 7.265, 14.48], [-4.472, 13.53, 14.51], [1.204, 2.027, 14.688], [-8.333, 14.43, 15.18], [-2.897, 3.217, 15.042], [-10.322, 10.932, 15.32], [-5.639, 8.899, 15.175], [-1.282, 10.134, 16.036], [1.666, 4.562, 16.167], [-7.898, 10.05, 16.247], [-4.868, 6.935, 17.241], [-7.519, 12.57, 17.41], [1.908, 7.068, 17.212], [0.852, 2.026, 17.362], [-1.923, 7.668, 17.339], [-4.637, 13.335, 17.514], [-0.38, 4.882, 18.119], [-3.145, 10.48, 18.11], [-9.912, 10.499, 18.315], [-3.354, 4.163, 18.094], [-6.066, 9.801, 18.276], [-8.812, 15.581, 18.397], [0.092, 7.408, 19.275], [-6.641, 7.291, 19.357], [-9.35, 12.998, 19.421], [-2.19, 8.461, 20.469], [-8.977, 8.446, 20.593], [0.436, 2.816, 20.579], [2.298, 6.214, 20.546], [-4.312, 6.135, 20.426], [-7.06, 11.828, 20.532], [-2.976, 3.312, 21.478], [-5.756, 8.951, 21.467], [-8.414, 14.741, 21.506], [-0.834, 5.622, 21.354], [-3.536, 11.158, 21.338], [-10.27, 11.335, 21.594], [-1.257, 10.146, 22.585], [-7.983, 10.094, 22.663], [1.395, 4.572, 22.67]]}}], "run_times": ["structure search with the learned potential PET-MAD (197 atoms): 767 s on 16 vCPUs (AMD EPYC).", "r²SCAN relaxation in our DFT code (197 atoms): 325 s on 60 vCPUs (AMD EPYC).", "r²SCAN single point in our DFT code (197 atoms): 634 s on 60 vCPUs (AMD EPYC)."]}